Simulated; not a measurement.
{"formula": "CrMnRu4", "space_group": "Amm2", "property": "Bader charges", "method": {"name": "r²SCAN, with Bader's analysis of the density", "program": "our DFT code", "known_error": "In our tests on over 100 crystals, our DFT code's and VASP's mean charges of an element differed by 0.01 e in the median, and by about 0.3 e at most, in perchlorates, where our DFT code's match a calculation with all the electrons."}, "notes": ["Sites are numbered by element in the order of the structure's list, and are given only where an element's atoms differ by 0.05 e or more.", "A Bader charge is not an oxidation state: in a salt it's usually smaller, and in an alloy it also counts how the atoms share the space.", "Our own script averages the atoms' charges, and gives any maximum of the density on a bond between two like atoms of a non-metal or metalloid to those atoms.", "Electrons between the atoms, as in an electride, count as an atom's unless the density has a maximum there.", "The remaining notes are on the crystal's structure and ground state.", "r²SCAN puts the magnetic metals Cr, Fe and Co too low in energy beside many of their compounds, so one that has been made can seem unstable, most of all where that element is among its competing phases.", "r²SCAN can give a metal moments that are too large, or that the real one lacks, and can choose the wrong order."], "structure": {"cell": {"a": 4.255, "b": 2.72, "c": 13.856}, "sites": [["Cr", "2a", 0, 0, 0], ["Mn", "2b", 0.5, 0, 0.2169], ["Ru", "2a", 0, 0, 0.3311], ["Ru", "2a", 0, 0, 0.6693], ["Ru", "2b", 0.5, 0, 0.5491], ["Ru", "2b", 0.5, 0, 0.8876]], "relaxed_in": "r²SCAN", "starting_structure": "a calculated one from the Alexandria database"}, "values": {"mean_charges_e": {"Cr": 0.78, "Mn": 0.61, "Ru": -0.35}, "charges_of_unlike_sites_e": {"Ru1": -0.27, "Ru2": -0.42, "Ru3": -0.45, "Ru4": -0.26}, "mean_basin_volumes_Å3": {"Cr": 10.0, "Mn": 10.3, "Ru": 15.0}}, "ground_state": {"method": "r²SCAN", "program": "our DFT code", "energy_above_hull_meV_per_atom": 90, "magnetic_order": "antiferromagnetic"}, "run_times": {"this_property": ["Our DFT code, r²SCAN single point with Bader charges (12 atoms, 594 k-points, spin-polarised): 93 s on 16 vCPUs (AMD EPYC)."]}}